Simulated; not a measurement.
{"formula": "LaYSc2", "space_group": "Cmmm", "property": "Bader charges", "method": {"name": "r²SCAN, with Bader's analysis of the density", "program": "our DFT code", "known_error": "In our tests on over 100 crystals, our DFT code's and VASP's mean charges of an element differed by 0.01 e in the median, and by about 0.3 e at most, in perchlorates, where our DFT code's match a calculation with all the electrons."}, "notes": ["A Bader charge is not an oxidation state: in a salt it's usually smaller, and in an alloy it also counts how the atoms share the space.", "Our own script averages the atoms' charges, and gives any maximum of the density on a bond between two like atoms of a non-metal or metalloid to those atoms.", "Electrons between the atoms, as in an electride, count as an atom's unless the density has a maximum there."], "structure": {"cell": {"a": 7.221, "b": 8.99, "c": 3.63}, "sites": [["La", "2a", 0, 0, 0], ["Y", "2b", 0.5, 0, 0], ["Sc", "4f", 0.25, 0.25, 0.5]], "relaxed_in": "r²SCAN", "starting_structure": "a calculated one from the Alexandria database"}, "values": {"mean_charges_e": {"La": 0.01, "Y": 0.65, "Sc": -0.33}, "mean_basin_volumes_Å3": {"La": 33.4, "Y": 25.4, "Sc": 29.5}}, "ground_state": {"method": "r²SCAN", "program": "our DFT code", "energy_above_hull_meV_per_atom": 90, "magnetic_order": "none"}, "run_times": {"this_property": ["Our DFT code, r²SCAN single point with Bader charges (4 atoms, 1,782 k-points): 27 s on 4 vCPUs (Intel Xeon)."]}}